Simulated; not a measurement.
{"formula": "InGa3P4", "space_group": "P-43m", "property": "refractive index and optical absorption", "method": {"name": "r²SCAN by independent particles, moved to HSE06's gap, without excitons, local fields, phonons or spin–orbit coupling", "program": "dft", "known_error": "In our tests on 54 crystals with direct gaps over 1.2 eV, it missed the refractive index measured below the gap by 3% on average, while Abbe numbers were about a quarter too high, and absorption near the edge was often only half the measured."}, "notes": ["The onsets share the error of HSE06's gap. In our tests on 150 semiconductors to which it gave 1 to 4 eV, HSE06 missed the measured gap by 0.3 eV on average, and was up to about 1 eV too narrow in ionic ones.", "The remaining notes are on the crystal's structure and ground state.", "The gap in r²SCAN is typically 20 to 30% too narrow, by our tests."], "caution": "Some of these results are doubtful; see the notes after them.", "values": {"refractive_index_at_long_wavelengths": 2.99, "electronic_permittivity": 8.93, "refractive_index_at_589_nm": 3.36, "abbe_number": null, "onset_of_direct_absorption_at_1_per_μm_eV": 2.11, "onset_above_band_gap_eV": 0.06, "onset_of_direct_absorption_at_10_per_μm_eV": 3.12, "direct_absorption_at_589_nm_per_μm": 0.96, "efficiency_of_an_ideal_solar_cell_0.5_μm_thick_by_direct_absorption_percent": 18.8}, "structure": {"cell": {"a": 5.566}, "sites": [["In", "1a", 0, 0, 0], ["Ga", "3c", 0, 0.5, 0.5], ["P", "4e", 0.2602, 0.2602, 0.2602]], "relaxed_in": "r²SCAN", "starting_structure": "an ordered model of a disordered alloy, made by putting other elements into a structure from the Materials Project or the Crystallography Open Database and relaxing it with the learned potential PET-OMat"}, "ground_state": {"method": "r²SCAN", "program": "dft", "energy_above_hull_meV_per_atom": 25, "magnetic_order": "none"}, "notes_on_the_results": {"notes": ["Every transition is moved up by 0.45 eV, which makes the least direct gap 2.05 eV, as in HSE06. That is also its band gap.", "The transition across r²SCAN's least direct gap, at Γ, is allowed: its Kane energy 2|p|²/m is 7.20 eV, as a mean over polarisations. That is summed over the 3 transitions within about 0.03 eV of the lowest.", "Up to 9 eV, the mean ε₂, smoothed, has a peak of 28 at 5.1 eV.", "Light of 589 nm lies above the direct gap, so the index there is the real part of a complex one, which we haven't tested and which can change fast with the wavelength. The index rises by 0.2547 from 656 to 486 nm, for an Abbe number of 9.3, which doesn't count, since the crystal absorbs at or near those wavelengths.", "Sunlight (AM1.5G) offers 13.6 mA/cm² above the band gap of 2.05 eV, of which a film 500 nm thick on a mirror, with no reflection at its front, absorbs 11.7. With only the radiative loss of a perfect absorber with that gap, a film's efficiency would be 18.8%."]}, "run_times": {"this_property": ["HSE06 single point with band energies (8 atoms, 54 k-points, bands at 1 k-point): 12 s on 16 vCPUs (AMD EPYC).", "r²SCAN single point with independent-particle optics, 2 runs (8 atoms, 5×5×5 k-mesh): 5 s (1 k-point for the optics, 14 empty bands) and 29 s (34 empty bands) on 4 vCPUs (AMD EPYC).", "Together these used 5.5 vCPU-minutes."]}}